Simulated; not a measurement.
{"property": "formation energy and charge levels of a defect in a 2D semiconductor or insulator", "host": "monolayer WSe₂ (2H) under 2% biaxial compression", "formula": "WSe2", "defect": "an adatom of Se", "symbol": "Se_ad", "series": ["Adatoms on monolayer WSe₂ under 2% biaxial compression, with what is put in changing", "Se_ad in monolayer WSe₂, with the biaxial strain changing"], "method": "Plane-wave PAW DFT in our DFT code, on a free-standing monolayer that repeats only in its plane, with no symmetry and no vibrations. r²SCAN+rVV10 made 72 rough relaxations in a cell of 48 sites at one k-point, from different sites, remade bonds, random moves and net spins, and from the lowest neutral shapes among 120 relaxations in the learned potential PET-MAD and in another. r²SCAN+rVV10 relaxed the lowest few at each charge in the main cell of 108 sites at Γ, and HSE06, which has no dispersion here, relaxed the lowest few of those, and each charge's shape at the next. r²SCAN+rVV10 also tried HSE06's lowest. rev-vdW-DF2 relaxed only r²SCAN+rVV10's lowest, or failing that HSE06's. Each of these three functionals has its own lattice, which is strained and held. Forces were brought under 0.025 eV/Å. The charges from −2 to +2 were tried. The screened hybrid is a single point on HSE06's structure. It is r²SCAN with a share of exact exchange that follows the sheet's calculated screening, from 7% at short range to 100% at long range. Spin–orbit coupling is only in the values that name it, which are single points with any moment along the normal. Each listed charge's lowest state in the main cell was tested by our DFT code's search for lower electronic states. A charged cell is corrected to a lone defect by our own form of the dielectric-slab correction (after Komsa and others, Phys. Rev. X 4, 031044), with r²SCAN+rVV10's static polarisabilities and the far atoms' potentials.", "lab_check_and_known_error": "This kind missed its lab check for levels, sites and ionisation energies, and passed it for the type of doping. The levels were measured by tunnelling in Mo and W dichalcogenides on substrates, while these sheets are free, and are themselves uncertain by 0.1 to 0.35 eV. With spin–orbit shifts added, HSE06's one-electron levels missed 21 measured depths by 0.30 eV on average (14% of the gap, against a mark of 10%), mostly by being shallower, and ordered 87% of clearly different pairs rightly. Its charge transition levels missed 12 by 0.29 eV (15%), the screened hybrid's by 0.27 (14%), and both ordered only 55% rightly. HSE06 had the measured type of doping in 24 of 26 cases, and the site, shape or spin in 10 of 14, some of them measured on thicker crystals, and two hosts' ionisation energies missed by 3% on average. Before doubtful measurements were set aside those were 25 of 29, 10 of 15 and, for three hosts, 6%. No formation energy was checked against a measurement. In r²SCAN+rVV10, and mostly in Mo and W dichalcogenides, a cell about twice as large moved formation energies and levels by 0.02 eV on average (under 1% of the mean energy or gap), though a shallow carrier's can move by 0.2. In that functional VASP repeated 49 formation energies to 0.02 eV on average (0.7% of their mean size), and 99 levels to under 0.01 eV (0.3% of the gap). In 59 cases from across this kind, a search with three times the starts found an HSE06 state that was over 0.1 eV lower (4% of a typical gap) at 10 of 195 charges, by up to 0.85 eV, though at none in a Mo or W dichalcogenide.", "definitions": "A defect counts as named while its guests stay near their sites and no other atom leaves its own by most of a bond. Other defects of the same atoms, such as swaps, weren't searched in full. Charge transition levels are thermodynamic, between the lowest shapes and spins found at each charge, and include the weakly screened energy of charging a sheet in vacuum. Of the band gaps, only the screened hybrid's and G₀W₀'s have that energy too, so a level just beyond another method's edge (a negative depth) can be inside a free sheet's gap. The screened hybrid's depths can be a few tenths of an eV too large, as its gap is mostly wider than G₀W₀'s and lacks spin–orbit coupling. A substrate or a dielectric would narrow the gap, and make donors and acceptors shallower. A carrier spreads over the cell if its mean weight on the outer half of the atoms is over 60% of that on all. A charge that is only such a carrier isn't counted, and a method that doesn't hold a charge has no value for its levels. A defect that is positive at mid-gap acts as a donor, and one that is negative as an acceptor, while a neutral one may still be a deep trap. There two charges are given where a level lies within 0.1 eV, and a neutral defect's spread carrier counts as given up. The screening length is 2π times the in-plane polarisability. One-electron levels are Kohn–Sham eigenvalues above that method's valence band, aligned by the far atoms with no charge correction. They're among the ten bands on either side of the last filled one, less those that spread over the cell. Without spin or spin–orbit coupling each holds two electrons. HSE06's solid reservoirs have r²SCAN+rVV10's cells, which are scaled to its own minimum unless they hold layers, chains or molecules. In a limit that is rich in one of the host's elements, the monolayer sets the other's, and no further compound is considered. A method in which the monolayer is unstable against its elements has no such limits. Heights count from the bent sheet, and nearest atoms are in Å from the defect's middle, with z along the normal. Moments are Hirshfeld's. A small v is a vacancy.", "notes": ["At the charge +2, r²SCAN+rVV10 didn't hold a further hole at the defect.", "At the charge +1, r²SCAN+rVV10 didn't hold a further hole at the defect.", "In HSE06 the level to the charge -2 lies well inside the conduction band, and isn't listed."], "host_values": {"lattice_constants_Å": {"HSE06": [3.221], "r²SCAN+rVV10": [3.233], "rev-vdW-DF2": [3.238]}, "bonds_in_HSE06_Å": {"W–Se": [2.51]}, "band_gap_eV": {"HSE06": 2.15, "screened hybrid": 2.67, "r²SCAN+rVV10": 1.77, "rev-vdW-DF2": 1.55, "r²SCAN+rVV10 with spin–orbit coupling": 1.42}, "valence_band_from_the_vacuum_eV": {"HSE06": -5.4, "screened hybrid": -5.7, "r²SCAN+rVV10": -5.26, "rev-vdW-DF2": -5.24, "r²SCAN+rVV10 with spin–orbit coupling": -5.03}, "static_screening_length_in_r²SCAN+rVV10_Å": 43.5, "formation_energy_eV_per_formula_unit": {"HSE06": -1.9, "r²SCAN+rVV10": -1.58, "rev-vdW-DF2": -1.44}}, "formation_energy_when_neutral_eV": {"from solid Se (P3_121)": {"HSE06": 1.45, "r²SCAN+rVV10": 1.45, "rev-vdW-DF2": 1.45}, "W-rich": {"HSE06": 2.41, "r²SCAN+rVV10": 2.25, "rev-vdW-DF2": 2.17}, "Se-rich": {"HSE06": 1.45, "r²SCAN+rVV10": 1.45, "rev-vdW-DF2": 1.45}}, "energy_released_as_the_free_neutral_atom_joins_the_sheet_eV": {"HSE06": 0.91, "r²SCAN+rVV10": 1.25, "rev-vdW-DF2": 1.37}, "charge_with_the_Fermi_level_at_mid_gap": {"HSE06": "0", "screened hybrid": "0", "r²SCAN+rVV10": "0", "rev-vdW-DF2": "0"}, "charges_stable_within_the_gap": {"HSE06": [0], "screened hybrid": [0, -1]}, "charge_transition_levels": [{"transition": "(0/-1)", "from_the_vacuum_eV": {"HSE06": -3.21, "screened hybrid": -3.32, "r²SCAN+rVV10": -3.39, "rev-vdW-DF2": -3.56, "r²SCAN+rVV10 with spin–orbit coupling": -3.39}, "above_the_valence_band_eV": {"HSE06": 2.19, "screened hybrid": 2.38, "r²SCAN+rVV10": 1.88, "rev-vdW-DF2": 1.68, "r²SCAN+rVV10 with spin–orbit coupling": 1.64}, "below_the_conduction_band_eV": {"HSE06": -0.04, "screened hybrid": 0.29, "r²SCAN+rVV10": -0.11, "rev-vdW-DF2": -0.13, "r²SCAN+rVV10 with spin–orbit coupling": -0.22}}], "agreement_of_the_methods": "HSE06, r²SCAN+rVV10 and rev-vdW-DF2 agree on the sign of the formation energy from the elements, and span 0.00 eV, or 0% of the largest. HSE06, screened hybrid, r²SCAN+rVV10 and rev-vdW-DF2 agree on its charge at mid-gap. From the vacuum, the 4 functionals' (0/-1) levels span 0.35 eV, or 16% of HSE06's gap.", "states": [{"charge": 0, "method": "HSE06", "net_spin_μB": 0, "structure": "One Se lies 2.16 Å beyond the sheet's outer plane of atoms, in line with a site of Se along the normal, with 1 Se at 2.24 Å.", "Bader_charges_e": ["Se -0.26"], "one_electron_levels_in_the_gap_eV": {"HSE06": ["2.03: empty, 57% on Se, 43% on W"], "r²SCAN+rVV10 with spin–orbit coupling": []}, "nearest_atoms": ["Se 0.00 0.00 3.84", "Se 0.00 0.00 1.60", "Se 1.61 -2.79 1.69", "Se 1.61 2.79 1.69", "Se 3.23 0.00 1.69", "Se -1.61 -2.79 1.69", "Se -1.62 2.79 1.69", "Se -3.23 0.00 1.69"]}, {"charge": -1, "method": "HSE06", "net_spin_μB": 1, "structure": "One Se lies 2.40 Å beyond the sheet's outer plane of atoms, in line with a site of Se along the normal, with 1 Se at 2.38 Å.", "largest_moments_μB": ["Se 0.36", "Se 0.08", "W 0.06", "W 0.06", "W 0.06"], "Bader_charges_e": ["Se -0.50"], "one_electron_levels_in_the_gap_eV": {"HSE06": ["0.20 (×2): up, filled, 73% on Se, 26% on W", "1.50: up, filled, 64% on Se, 36% on W", "0.32 (×2): down, filled, 81% on Se, 19% on W"], "r²SCAN+rVV10 with spin–orbit coupling": ["0.02: filled", "0.15: filled", "0.24: filled", "1.09: filled"]}, "charge_correction_eV": 0.94, "nearest_atoms": ["Se 0.00 0.00 4.09", "Se -0.02 0.00 1.72", "Se 3.19 0.01 1.69", "Se 1.58 -2.78 1.69", "Se 1.59 2.78 1.69", "Se -1.62 -2.78 1.69", "Se -1.63 2.78 1.69", "Se -3.23 0.01 1.69"]}], "run_times": ["r²SCAN+rVV10 single point in our DFT code (48 atoms): 22 s on 4 vCPUs (AMD EPYC).", "r²SCAN+rVV10 rough relaxations of the search, up to eight in turn, in our DFT code, 14 runs (49 atoms): 51 to 3,642 s each on 4 vCPUs (AMD EPYC, Intel Xeon).", "relaxations with a learned potential, and not DFT (49 atoms): 5 s on one shared H100.", "relaxations with the learned potential PET-MAD, and not DFT (49 atoms): 84 s on 16 vCPUs (AMD EPYC).", "r²SCAN+rVV10 single point in our DFT code, 5 runs (108 to 109 atoms): 37 to 179 s each on 16 vCPUs (AMD EPYC, Intel Xeon, Intel Xeon 6975P-C).", "r²SCAN+rVV10 relaxation in our DFT code, 8 runs (109 atoms): 66 to 297 s each on 16 vCPUs (AMD EPYC, AMD EPYC 9755, Intel Xeon).", "HSE06 single point in our DFT code (108 atoms): 206 s on 16 vCPUs (Intel Xeon).", "HSE06 relaxation in our DFT code, 8 runs (109 atoms): 12 to 29 s each on one H100.", "HSE06 search for a lower electronic state in our DFT code, 3 runs (109 atoms): 41 to 61 s each on one H100.", "r²SCAN+rVV10 search for a lower electronic state in our DFT code, 3 runs (109 atoms): 214 to 670 s each on 16 vCPUs (AMD EPYC, Intel Xeon).", "screened hybrid single point in our DFT code (108 atoms): 26 s on one H100.", "screened hybrid single point with a search for a lower electronic state in our DFT code, 3 runs (109 atoms): 47 to 101 s each on one H100.", "rev-vdW-DF2 single point in our DFT code (108 atoms): 39 s on 16 vCPUs (Intel Xeon).", "rev-vdW-DF2 relaxation with a search for a lower electronic state in our DFT code, 3 runs (109 atoms): 60 to 292 s each on 16 vCPUs (AMD EPYC, Intel Xeon).", "r²SCAN+rVV10 spin–orbit single point in our DFT code (108 atoms): 21 s on one H100.", "r²SCAN+rVV10 spin–orbit single point with a search for a lower electronic state in our DFT code, 3 runs (109 atoms): 19 to 41 s each on one H100."]}